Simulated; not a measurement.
{"formula": "CaZrO3", "space_group": "Pnma", "property": "point defect", "of": {"defect": "La on Ca's site"}, "method": {"name": "r²SCAN supercell at one k-point, searched from several starting structures in PBEsol, corrected for its size, and set against HSE06's band edges, with the energies of the states that are stable or nearly so from a larger supercell of 200 atoms", "program": "VASP 6.6.1, with our DFT code for the band edges and the permittivity, and pydefect 0.10.1 for the correction", "known_error": "Twenty donors' levels were 0.15 eV from measured ones on average, but the seven deeper than 0.1 eV were 0.4 off and the worst 1.4; formation energies were 0.5 eV off for Schottky and Frenkel pairs, nearly all in halides, and a like calculation of neutral oxygen vacancies was 0.8 eV off; those tests had no larger supercell."}, "notes": ["Charges from +1 to −1 were calculated, in a supercell of 80 atoms whose images lie 11.2 Å apart. There, at one mean-value k-point, away from Γ, VASP relaxed eleven defect structures with PBEsol, and then, with r²SCAN, the best at each charge that the defect held. A relaxation stops, often at its first step in the second functional, once it is predicted to gain under 4 meV more in the first or 8 meV in the second, and that gain is counted. One that runs out of steps may have up to 50 meV left. The size correction (after Kumagai and Oba) uses a static permittivity of 29 to 53 by axis.", "The remaining notes are on the crystal's structure and ground state.", "The gap in r²SCAN is typically 20 to 30% too narrow, by our tests."], "caution": "Some of these results are doubtful; see the notes after them.", "values": {"host_band_gap_eV": 5.64, "stable_charges": [1, 0], "further_charges_may_be_stable": true, "transition_levels": [{"charges": "+1/0", "above_valence_band_eV": null, "below_conduction_band_eV": null}], "formation_energy_with_fermi_level_at_valence_band_top_eV": {"+1": -4.6, "0": null}, "formation_energy_with_fermi_level_in_mid_gap_eV": -1.78, "growth_for_these_energies": {"favours_the_defect": "most", "chemical_potentials_from_elements_at_0_K_eV": {"La": -0.91, "Ca": -0.81}, "in_equilibrium_with": ["solid Ca₂ZrO₄ (structure by analogy)", "solid Zr₂O from OQMD", "solid La₂Zr₂O₇ from the Materials Project"]}, "unpaired_electrons": {"+1": 0, "0": 1}}, "structure": {"cell": {"a": 5.771, "b": 8.013, "c": 5.579}, "sites": [["Ca", "4c", 0.0516, 0.25, 0.4862], ["Zr", "4a", 0, 0, 0], ["O", "4c", 0.4583, 0.25, 0.6078], ["O", "8d", 0.2002, 0.5573, 0.6975]], "relaxed_in": "r²SCAN", "starting_structure": "a measured one from the Crystallography Open Database"}, "ground_state": {"method": "r²SCAN", "program": "our DFT code", "energy_above_hull_meV_per_atom": 0, "magnetic_order": "none"}, "notes_on_the_results": {"notes": ["Aligned by the mean electrostatic potential, HSE06's valence-band top lies 0.73 eV below r²SCAN's, and its conduction-band bottom 0.34 eV above r²SCAN's, whose gap is 4.57 eV with the supercell's settings. Unless it is said below, a deep level stays put while those edges move, so its depth changes by that edge's shift.", "With r²SCAN, VASP also relaxed the states that are stable or nearly so in a larger supercell, of 200 atoms whose images lie 14.9 Å apart, and corrected them likewise. That changed their energies by 0.00 eV at +1 and −0.02 eV at 0 with the electron trapped. The results include those changes, while the structures, the relaxation that follows a capture and any other state's energy are the first cell's. Counting from the valence-band top, the first cell alone gave (+1/0) at 5.29 eV. Not all of that is settled.", "It isn't known whether the defect can turn negative.", "At a charge of +1, it has 8 O at 2.36 to 2.78 Å, where Ca had 8 O at 2.33 to 2.86 Å. At a charge of 0 the defect has the localised electron. 36% of its orbital is on one Zr, with 20% on one La and 15% in all on two more Zr nearby. The first Zr's 6 bonds to O, of 2.07 to 2.13 Å, lengthen by between 0.00 and 0.05 Å.", "The following capture's numbers are only for information, and aren't settled, since the energy of one of its two charges isn't. At a charge of 0 the defect can capture a hole from the valence-band top, which frees 5.27 eV. The atoms then move, by 1.5 amu^½ Å in mass-weighted distance, and give 0.66 eV to phonons, so the emission peaks at 4.62 eV. Of that relaxation, 0.35 eV is the correction for the cell's size, mostly for the ions' polarisation beyond it. The motion and its forces are only those within the cell. By the forces that set off that motion, the phonons' mean energy is 68 meV, and so the Huang–Rhys factor is 9.7. That makes the band 0.50 eV wide at half its height in the cold, and 0.53 eV at 300 K. The two states' parabolas cross 8.1 eV up, which is the classical barrier to capture without light. Any error in HSE06's gap passes into these energies.", "Where La has a partly filled d or f shell, its levels are less sure, since r²SCAN misplaces such a shell. At a charge of −1 the extra electrons spread widely from each of the search's usual starting structures that settled in PBEsol, whose conduction band lies too low. So four distorted starting structures were relaxed again at a k-point where that band lies 0.20 eV higher. The lowest structure that kept those electrons localised gave no such state back at the usual k-point, with its atoms held. A DX centre isn't ruled out.", "At a charge of 0 the electron is loosely trapped. In our tests such ones came out up to 1.1 eV deeper than in HSE06, so that charge's energy and levels aren't settled.", "These numbers aren't settled, and are only for information. With the Fermi level at the valence-band top, the formation energy came out at 0.68 eV at a charge of 0. A localised carrier's energy is from an orbital of the distorted cell without it, and moves with its band edge from r²SCAN to HSE06. Counted from the valence-band top, the runs put the level (+1/0) at 5.28 eV.", "O₂ is taken as no richer than at 1000 K and 1 bar, and all else is at 0 K. With the Fermi level less than 4.60 eV above the valence-band top its energy is below zero, so it would form until it had pushed the Fermi level back.", "Only the nearest neighbours are listed, so longer bonds may be left out. HSE06 often makes so wide a gap too narrow, by a few tenths of an eV or, in the widest, by over 2 eV, so levels may lie further from one edge or both than is given, and one just inside the true gap may be missed. The edges' error also passes into the formation energies of charged states, and of those with a shallow or localised carrier.", "The remaining notes are on the crystal's structure and ground state.", "Learned potentials relaxed some other structures of this formula and put them higher, and DFT didn't calculate them, so one may still be lower."]}, "run_times": {"this_property": ["Our DFT code, r²SCAN single point (20 atoms, 36 k-points): 9 s on 4 vCPUs (Intel Xeon 6975P-C).", "Our DFT code, HSE06 single point with band energies (20 atoms, 24 k-points, bands at 5 k-points): 79 s on 16 vCPUs (Intel Xeon).", "Our DFT code, r²SCAN single point with band energies (20 atoms, 90 k-points, bands at 4 k-points): 9 s on 4 vCPUs (AMD EPYC 9R45).", "Our DFT code, r²SCAN DFPT Γ-point phonons, permittivity and Born charges with their ground state (20 atoms, 36 k-points, further k-points of its own for the field's response): 32 s on 16 vCPUs (AMD EPYC).", "pydefect, finite-size charge corrections, 22 runs: 2 to 4 s each on 4 vCPUs, summing to 60 s.", "Its runs, timed or not, include those on the perfect crystal, and any on an element, but not those behind its hull of competing phases."]}}